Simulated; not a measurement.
{"formula": "CaY2S4", "space_group": "Fd-3m", "property": "spin–orbit splittings at the band edges", "method": {"name": "r²SCAN with spin–orbit coupling", "program": "dft", "known_error": "In our tests on 11 semiconductors with no atom heavier than tellurium, r²SCAN's split-off energies were typically 5% under the measured ones (in Carrier and Wei, arXiv:cond-mat/0403409), while its gaps are usually too narrow, and its spin splittings have had only one test against measurement (Sakano et al., arXiv:1205.3005)."}, "notes": ["The bands, and so the gap, were made self-consistent with spin–orbit coupling, with no atom moved.", "The crystal has an inversion, which with time reversal keeps every level twofold, so no band's spins are split.", "The remaining notes are on the crystal's structure and ground state.", "The gap in r²SCAN+rVV10 is typically 20 to 30% too narrow, by our tests."], "caution": "The crystal's structure or ground state is in some doubt; see the notes after the results.", "structure": {"origin_choice": 2, "cell": {"a": 11.443}, "sites": [["Ca", "8a", 0.125, 0.125, 0.125], ["Y", "16d", 0.5, 0.5, 0.5], ["S", "32e", 0.2608, 0.2608, 0.2608]], "relaxed_in": "r²SCAN+rVV10", "starting_structure": "a calculated one from the Open Quantum Materials Database"}, "values": {"r²SCAN_gap_without_the_coupling_eV": 2.91, "r²SCAN_gap_with_the_coupling_eV": 2.88, "valence_top_at": "Γ", "conduction_bottom_at": "Γ", "valence_split_off_energy_eV": 0.088, "valence_spin_splitting_meV": 0, "valence_spin_splitting_coefficient_α_eV_Å": 0, "conduction_spin_splitting_meV": 0, "conduction_spin_splitting_coefficient_α_eV_Å": 0}, "ground_state": {"method": "r²SCAN+rVV10", "program": "dft", "energy_above_hull_meV_per_atom": 63, "magnetic_order": "none"}, "notes_on_the_results": {"notes": ["Without the coupling, the valence edge at Γ is a threefold level. With it, the edge there is fourfold, counting spins, and a twofold level lies 88 meV lower, which is the split-off energy.", "Without the coupling, the conduction edge isn't a threefold level that lies clear of the other bands, so it gets no split-off energy.", "The remaining notes are on the crystal's structure and ground state.", "Another structure of this formula, one from the Materials Project in space group Pnma, lies 63 meV per atom below the crystal."]}, "run_times": {"this_property": ["r²SCAN single point, 2 runs (14 atoms): 6 s (3×3×3 k-mesh) and 6 s (5×5×5 k-mesh) on 4 vCPUs (Intel Xeon).", "r²SCAN single point with band energies, 2 runs (14 atoms, 3×3×3 k-mesh): 7 s (bands at 10 k-points) and 11 s (bands at 22 k-points) on 4 vCPUs (Intel Xeon).", "r²SCAN+SOC single point with band energies (14 atoms, 3×3×3 k-mesh, with a search for the band edges over many further k-points): 12 s on 16 vCPUs (Intel Xeon).", "Together these used 5.2 vCPU-minutes."]}}